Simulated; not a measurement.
{"pair": "S–Bi", "atomic_numbers": [16, 83], "series": ["Short-range repulsion between S and another atom", "Short-range repulsion between Bi and another atom"], "about": "The energy of two neutral atoms as they're pushed together, over that of the separate atoms in the same method. It sets how an ion scatters and slows in plasma etching, sputtering and implantation. Each value is that of the lowest electronic state found with the nuclei at rest. A real collision can be too fast to stay in that state, and can eject electrons, and in a solid the neighbours change the last few eV.", "method": "All-electron calculations in PySCF, spin-unrestricted, with scalar relativity (spin-free X2C), Gaussian nuclei, density fitting and no spin–orbit coupling. The basis is Dyall's uncontracted all-electron triple-zeta one, to which we added even-tempered diffuse functions, and d and f functions in its gaps. It has no counterpoise correction. Of the functionals, r²SCAN is the main one, and only ωB97M-V has a term for dispersion.", "search": "At each distance r²SCAN searched the spins and the numbers of filled σ, π, δ and φ orbitals, in the like double-zeta basis, with real orbitals and the symmetry C2v. It moved one electron at a time, tried the neighbouring distances' configurations and orbitals, and tried opposite spins on the two atoms. The other methods ranked up to twelve of its configurations within 2 eV of its lowest, in that basis. Its own lowest few and each of theirs were then run in the triple-zeta basis, where each method gives its lowest. They all start from r²SCAN's orbitals, so they can miss a state that it puts higher or lacks, as where Hartree–Fock would part the two spins further, or slide into another of the same symmetry. No solution's stability was tested, so one may be a saddle point, and too high. For each free atom, up to eight within 2 eV were run in every method. A d-block atom was also run from every high-spin filling of its s and d orbitals, and of their hybrids. Under about 100 eV, Hartree–Fock then made a like search of its own for the pair, and gives the lower of its two results. MP2 and CCSD(T) weren't run on that search's states.", "correlated_methods": "CCSD(T) is unrestricted MP2 in the triple-zeta basis, plus the difference between CCSD(T) and MP2 in the double-zeta one, without its highest empty orbitals. For the pair it's the lowest over the configurations that are lowest in r²SCAN, ωB97M-V or MP2. A run with an amplitude over 0.6 has broken down, and isn't counted, for the pair or for an atom. CCSD(T) also needs the same Hartree–Fock determinant in both bases. So under 100 eV it isn't given where a jump in the difference between their MP2 correlation energies suggests otherwise, as at about 0.2% of points. MP2 and CCSD(T) correlate the outer 27 of the 99 electrons, and are given only at distances where a gap still lies between those and the rest. In MP2 tests of four heavy pairs that freeze shallow shells, that raised the repulsion by up to 4% at 20 to 110 eV, and by up to 16% at a few eV.", "formulas": "ZBL, Kr–C and Molière aren't calculations of this pair. They're the general screened Coulomb formulas that simulators of sputtering and implantation use, with the last two on Firsov's screening length, as in SDTrimSP's manual (Mutzke et al., report IPP 2019-02).", "numerical_checks": "A sample of 89 pairs was searched again, about twice as widely. Atoms with open d shells are the hardest to search, and there is one such atom in 39 of those pairs, and two in 14. Of the sample's 1845 distances, the second search was over 0.05 eV lower at 5 (at worst by 0.08 eV, for Mg–La at 2.2 Å, or 4% of its energy of 2.11 eV), and the first at 4 (at worst by 0.12 eV, for Br–Zr at 2 Å, or 7.1% of its energy of -1.67 eV). At 24 test geometries of 12 pairs, a much finer grid, exact integrals on the same density, and dropping fewer nearly dependent functions each moved r²SCAN's repulsion by at most 0.004 eV, and at most 0.7%.", "lab_check": "This sort of pair hasn't been checked against measurements, which we have only for pairs of noble gases. Pairs of noble gases missed our check against 26 curves of 14 pairs, which were fitted to the scattering of fast beams between 1954 and 1974, and mostly come from one review (Leonas, Sov. Phys. Usp. 15, 266 (1973)). At the middles of those curves, from 0.4 to 78 eV, r²SCAN's closest approach is off by a mean 5.4% (the mark was 5%, the signed mean is +3.7% and the worst 13%), CCSD(T)'s by 5.4% and the ZBL formula's by 9.7%. In its changes between pairs, of a mean 0.61 Å, r²SCAN is off by 21% (the mark was a third), with the right sign in 219 of the 222 over 0.1 Å.", "doubts": ["All the methods lack spin–orbit coupling, which is strong in Bi. In rough tests of six pairs with W, Pt, Pb or Bi (smeared r²SCAN without spin, in the double-zeta basis), it raised the repulsion by 8 to 48% at 2 to 5 eV, and moved it by up to 5% near 35 eV, and by at most 0.6% over 200 eV. So the last few eV are probably too low, and the free atom's spin needn't be the real one's.", "Some of these results are doubtful; see the notes after them."], "free_atoms_in_r²SCAN": {"S": {"spin": 2, "highest_filled_level_eV": -6.39}, "Bi": {"spin": 3, "highest_filled_level_eV": -5.56}}, "energies_eV": [{"distance_Å": 0.3, "r²SCAN": 7811.6, "LDA": 7792.2, "PBE0": 7807.7, "ωB97M-V": 7811.5, "Hartree–Fock": 7824.2, "ZBL": 8318.8, "Kr–C": 7675.9, "Molière": 8156.1}, {"distance_Å": 0.35, "r²SCAN": 5285.8, "LDA": 5268.4, "PBE0": 5282.6, "ωB97M-V": 5286.1, "Hartree–Fock": 5299.3, "ZBL": 5586.0, "Kr–C": 5132.2, "Molière": 5705.8}, {"distance_Å": 0.4, "r²SCAN": 3687.6, "LDA": 3672.2, "PBE0": 3684.9, "ωB97M-V": 3688.0, "Hartree–Fock": 3699.9, "MP2": 3691.7, "CCSD(T)": 3692.6, "ZBL": 3881.5, "Kr–C": 3543.3, "Molière": 4116.1}, {"distance_Å": 0.45, "r²SCAN": 2633.4, "LDA": 2620.5, "PBE0": 2631.4, "ωB97M-V": 2633.9, "Hartree–Fock": 2642.7, "MP2": 2636.4, "CCSD(T)": 2637.1, "ZBL": 2772.0, "Kr–C": 2510.5, "Molière": 3034.9}, {"distance_Å": 0.5, "r²SCAN": 1926.8, "LDA": 1915.8, "PBE0": 1925.2, "ωB97M-V": 1927.3, "Hartree–Fock": 1936.1, "MP2": 1929.0, "CCSD(T)": 1930.2, "ZBL": 2024.4, "Kr–C": 1817.4, "Molière": 2274.0}, {"distance_Å": 0.6, "r²SCAN": 1104.7, "LDA": 1095.6, "PBE0": 1103.3, "ωB97M-V": 1104.7, "Hartree–Fock": 1111.9, "MP2": 1106.3, "CCSD(T)": 1107.1, "ZBL": 1137.5, "Kr–C": 1002.8, "Molière": 1320.9}, {"distance_Å": 0.7, "r²SCAN": 662.1, "LDA": 654.5, "PBE0": 660.9, "ωB97M-V": 661.8, "Hartree–Fock": 668.6, "MP2": 663.3, "CCSD(T)": 664.1, "ZBL": 673.6, "Kr–C": 583.4, "Molière": 791.7}, {"distance_Å": 0.8, "r²SCAN": 404.4, "LDA": 398.4, "PBE0": 403.5, "ωB97M-V": 404.2, "Hartree–Fock": 409.6, "MP2": 405.0, "CCSD(T)": 405.7, "ZBL": 414.7, "Kr–C": 352.8, "Molière": 484.9}, {"distance_Å": 0.9, "r²SCAN": 254.3, "LDA": 249.5, "PBE0": 253.6, "ωB97M-V": 254.1, "Hartree–Fock": 258.7, "MP2": 254.5, "CCSD(T)": 255.1, "ZBL": 263.2, "Kr–C": 219.5, "Molière": 301.9}, {"distance_Å": 1.0, "r²SCAN": 165.0, "LDA": 161.1, "PBE0": 164.5, "ωB97M-V": 164.9, "Hartree–Fock": 169.0, "MP2": 165.0, "CCSD(T)": 165.6, "ZBL": 171.3, "Kr–C": 139.5, "Molière": 190.3}, {"distance_Å": 1.1, "r²SCAN": 109.6, "LDA": 106.2, "PBE0": 109.2, "ωB97M-V": 109.4, "Hartree–Fock": 113.4, "MP2": 109.5, "CCSD(T)": 110.1, "ZBL": 114.0, "Kr–C": 90.14, "Molière": 121.2}, {"distance_Å": 1.2, "r²SCAN": 73.4, "LDA": 70.42, "PBE0": 73.07, "ωB97M-V": 73.24, "Hartree–Fock": 77.04, "MP2": 73.28, "CCSD(T)": 73.86, "ZBL": 77.27, "Kr–C": 58.94, "Molière": 77.8}, {"distance_Å": 1.3, "r²SCAN": 48.82, "LDA": 46.16, "PBE0": 48.53, "ωB97M-V": 48.65, "Hartree–Fock": 52.29, "MP2": 48.7, "CCSD(T)": 49.24, "ZBL": 53.32, "Kr–C": 38.92, "Molière": 50.3}, {"distance_Å": 1.4, "r²SCAN": 31.75, "LDA": 29.39, "PBE0": 31.51, "ωB97M-V": 31.57, "Hartree–Fock": 35.02, "MP2": 31.65, "CCSD(T)": 32.14, "ZBL": 37.39, "Kr–C": 25.9, "Molière": 32.72}, {"distance_Å": 1.5, "r²SCAN": 19.84, "LDA": 17.73, "PBE0": 19.64, "ωB97M-V": 19.66, "Hartree–Fock": 22.9, "MP2": 19.76, "CCSD(T)": 20.19, "ZBL": 26.61, "Kr–C": 17.34, "Molière": 21.39}, {"distance_Å": 1.6, "r²SCAN": 11.59, "LDA": 9.693, "PBE0": 11.42, "ωB97M-V": 11.41, "Hartree–Fock": 14.47, "MP2": 11.54, "CCSD(T)": 11.9, "ZBL": 19.19, "Kr–C": 11.67, "Molière": 14.05}, {"distance_Å": 1.8, "r²SCAN": 2.161, "LDA": 0.574, "PBE0": 2.062, "ωB97M-V": 2.031, "Hartree–Fock": 4.845, "MP2": 2.193, "CCSD(T)": 2.458, "ZBL": 10.34, "Kr–C": 5.354, "Molière": 6.126}, {"distance_Å": 2.0, "r²SCAN": -1.828, "LDA": -3.244, "PBE0": -1.864, "ωB97M-V": -1.885, "Hartree–Fock": 0.828, "MP2": -1.715, "CCSD(T)": -1.537, "ZBL": 5.793, "Kr–C": 2.489, "Molière": 2.705}, {"distance_Å": 2.2, "r²SCAN": -3.137, "LDA": -4.469, "PBE0": -3.113, "ωB97M-V": -3.093, "Hartree–Fock": -0.515, "MP2": -2.474, "CCSD(T)": -2.787, "ZBL": 3.349, "Kr–C": 1.17, "Molière": 1.206}], "closest_approach": {"about": "The turning point of a head-on collision with that energy in the centre-of-mass frame, by interpolating each method's energies.", "values": [{"energy_eV": 1, "distance_Å": {"r²SCAN": 1.842, "LDA": 1.785, "PBE0": 1.839, "ωB97M-V": 1.837, "Hartree–Fock": 1.985, "MP2": 1.842, "CCSD(T)": 1.853, "ZBL": 2.672, "Kr–C": 2.242, "Molière": 2.247}, "formulas'_errors_in_%_of_r²SCAN's_distance": {"ZBL": 45.1, "Kr–C": 21.7, "Molière": 22.0}, "of_the_methods_but_Hartree–Fock": {"spread_in_%_of_r²SCAN's_distance": 3.7, "against_ZBL": "all stop the atoms closer together"}}, {"energy_eV": 3, "distance_Å": {"r²SCAN": 1.773, "LDA": 1.728, "PBE0": 1.77, "ωB97M-V": 1.769, "Hartree–Fock": 1.869, "MP2": 1.774, "CCSD(T)": 1.782, "ZBL": 2.241, "Kr–C": 1.951, "Molière": 1.975}, "formulas'_errors_in_%_of_r²SCAN's_distance": {"ZBL": 26.4, "Kr–C": 10.0, "Molière": 11.4}, "of_the_methods_but_Hartree–Fock": {"spread_in_%_of_r²SCAN's_distance": 3.1, "against_ZBL": "all stop the atoms closer together"}}, {"energy_eV": 10, "distance_Å": {"r²SCAN": 1.624, "LDA": 1.595, "PBE0": 1.622, "ωB97M-V": 1.622, "Hartree–Fock": 1.673, "MP2": 1.623, "CCSD(T)": 1.629, "ZBL": 1.811, "Kr–C": 1.639, "Molière": 1.681}, "formulas'_errors_in_%_of_r²SCAN's_distance": {"ZBL": 11.5, "Kr–C": 0.9, "Molière": 3.5}, "of_the_methods_but_Hartree–Fock": {"spread_in_%_of_r²SCAN's_distance": 2.1, "against_ZBL": "all stop the atoms closer together"}}, {"energy_eV": 30, "distance_Å": {"r²SCAN": 1.413, "LDA": 1.396, "PBE0": 1.411, "ωB97M-V": 1.411, "Hartree–Fock": 1.437, "MP2": 1.412, "CCSD(T)": 1.415, "ZBL": 1.464, "Kr–C": 1.364, "Molière": 1.42}, "formulas'_errors_in_%_of_r²SCAN's_distance": {"ZBL": 3.7, "Kr–C": -3.5, "Molière": 0.5}, "of_the_methods_but_Hartree–Fock": {"spread_in_%_of_r²SCAN's_distance": 1.4, "against_ZBL": "all stop the atoms closer together"}}, {"energy_eV": 100, "distance_Å": {"r²SCAN": 1.123, "LDA": 1.115, "PBE0": 1.122, "ωB97M-V": 1.122, "Hartree–Fock": 1.132, "MP2": 1.123, "CCSD(T)": 1.124, "ZBL": 1.133, "Kr–C": 1.076, "Molière": 1.143}, "formulas'_errors_in_%_of_r²SCAN's_distance": {"ZBL": 0.9, "Kr–C": -4.2, "Molière": 1.8}, "of_the_methods_but_Hartree–Fock": {"spread_in_%_of_r²SCAN's_distance": 0.8, "against_ZBL": "all stop the atoms closer together"}}, {"energy_eV": 300, "distance_Å": {"r²SCAN": 0.864, "LDA": 0.86, "PBE0": 0.863, "ωB97M-V": 0.863, "Hartree–Fock": 0.867, "MP2": 0.864, "CCSD(T)": 0.864, "ZBL": 0.871, "Kr–C": 0.834, "Molière": 0.901}, "formulas'_errors_in_%_of_r²SCAN's_distance": {"ZBL": 0.8, "Kr–C": -3.5, "Molière": 4.4}, "of_the_methods_but_Hartree–Fock": {"spread_in_%_of_r²SCAN's_distance": 0.5, "against_ZBL": "all stop the atoms closer together"}}, {"energy_eV": 1000, "distance_Å": {"r²SCAN": 0.619, "LDA": 0.617, "PBE0": 0.619, "ωB97M-V": 0.619, "Hartree–Fock": 0.62, "MP2": 0.619, "CCSD(T)": 0.619, "ZBL": 0.624, "Kr–C": 0.6, "Molière": 0.654}, "formulas'_errors_in_%_of_r²SCAN's_distance": {"ZBL": 0.8, "Kr–C": -3.0, "Molière": 5.6}, "of_the_methods_but_Hartree–Fock": {"spread_in_%_of_r²SCAN's_distance": 0.3, "against_ZBL": "all stop the atoms closer together"}}, {"energy_eV": 3000, "distance_Å": {"r²SCAN": 0.4302, "LDA": 0.4295, "PBE0": 0.4301, "ωB97M-V": 0.4302, "Hartree–Fock": 0.4307, "MP2": 0.4303, "CCSD(T)": 0.4304, "ZBL": 0.4379, "Kr–C": 0.4237, "Molière": 0.452}, "formulas'_errors_in_%_of_r²SCAN's_distance": {"ZBL": 1.8, "Kr–C": -1.5, "Molière": 5.1}, "of_the_methods_but_Hartree–Fock": {"spread_in_%_of_r²SCAN's_distance": 0.2, "against_ZBL": "all stop the atoms closer together"}}]}, "momentum_transfer_cross_section": {"about": "The classical scattering integral of 1 − cos θ over the impact area, at that energy in the centre-of-mass frame, by our own quadrature. A calculated curve counts only where it's positive, so the pair's attraction is left out. The nuclear stopping is the energy that the moving atom loses to one at rest, integrated over the impact area, and so is that area times half its loss in a head-on collision. It's for the elements' mean masses, and leaves out electronic stopping.", "values": [{"energy_eV": 100, "area_Å²": {"r²SCAN": 4.67, "LDA": 4.59, "PBE0": 4.66, "ωB97M-V": 4.66, "Hartree–Fock": 4.75, "MP2": 4.66, "CCSD(T)": 4.68, "ZBL": 4.71, "Kr–C": 4.21, "Molière": 4.68}, "formulas'_errors_in_%_of_r²SCAN's_area": {"ZBL": 0.9, "Kr–C": -9.8, "Molière": 0.4}, "nuclear_stopping": {"S on Bi": {"energy_in_the_laboratory_eV": 115, "eV_Å²": {"r²SCAN": 124.0, "ZBL": 125.0}}, "Bi on S": {"energy_in_the_laboratory_eV": 752, "eV_Å²": {"r²SCAN": 809.0, "ZBL": 816.0}}}}, {"energy_eV": 300, "area_Å²": {"r²SCAN": 2.83, "LDA": 2.81, "PBE0": 2.83, "ωB97M-V": 2.83, "Hartree–Fock": 2.86, "MP2": 2.83, "CCSD(T)": 2.84, "ZBL": 2.85, "Kr–C": 2.61, "Molière": 3.01}, "formulas'_errors_in_%_of_r²SCAN's_area": {"ZBL": 0.5, "Kr–C": -8.1, "Molière": 6.1}, "nuclear_stopping": {"S on Bi": {"energy_in_the_laboratory_eV": 346, "eV_Å²": {"r²SCAN": 226.0, "ZBL": 227.0}}, "Bi on S": {"energy_in_the_laboratory_eV": 2256, "eV_Å²": {"r²SCAN": 1470.0, "ZBL": 1480.0}}}}, {"energy_eV": 1000, "area_Å²": {"r²SCAN": 1.51, "LDA": 1.5, "PBE0": 1.51, "ωB97M-V": 1.51, "Hartree–Fock": 1.51, "MP2": 1.51, "CCSD(T)": 1.51, "ZBL": 1.52, "Kr–C": 1.41, "Molière": 1.67}, "formulas'_errors_in_%_of_r²SCAN's_area": {"ZBL": 0.8, "Kr–C": -6.8, "Molière": 10.5}, "nuclear_stopping": {"S on Bi": {"energy_in_the_laboratory_eV": 1153, "eV_Å²": {"r²SCAN": 401.0, "ZBL": 404.0}}, "Bi on S": {"energy_in_the_laboratory_eV": 7518, "eV_Å²": {"r²SCAN": 2620.0, "ZBL": 2640.0}}}}, {"energy_eV": 3000, "area_Å²": {"r²SCAN": 0.762, "LDA": 0.759, "PBE0": 0.761, "ωB97M-V": 0.762, "Hartree–Fock": 0.764, "MP2": 0.762, "CCSD(T)": 0.763, "ZBL": 0.782, "Kr–C": 0.73, "Molière": 0.853}, "formulas'_errors_in_%_of_r²SCAN's_area": {"ZBL": 2.7, "Kr–C": -4.2, "Molière": 11.9}, "nuclear_stopping": {"S on Bi": {"energy_in_the_laboratory_eV": 3460, "eV_Å²": {"r²SCAN": 608.0, "ZBL": 624.0}}, "Bi on S": {"energy_in_the_laboratory_eV": 22555, "eV_Å²": {"r²SCAN": 3960.0, "ZBL": 4070.0}}}}]}, "electronic_states": {"about": "In r²SCAN. The screening is the energy as a share of the bare nuclei's repulsion. The spin is the excess of electrons with one spin over those with the other, or 2S. Where S² is well over S(S + 1), the determinant mixes several spin states, and its spin needn't be the true ground state's. Other methods' spins are given where their lowest configuration's differs. A dipole is positive if the second atom's end is. The next configuration's energy is over the lowest's, and is given only where one that was run lies within 1 eV. It has to differ in its numbers of σ, π, δ or φ electrons, or of doubly filled orbitals.", "values": [{"distance_Å": 0.3, "screening": 0.123, "electrons": "35 σ, 40 π, 20 δ, 4 φ", "spin": 1, "S²": 0.75, "highest_filled_level_eV": -2.62, "dipole_D": 0.92, "next_configuration_eV": 0.41, "starts_tried": 16}, {"distance_Å": 0.35, "screening": 0.0967, "electrons": "35 σ, 40 π, 20 δ, 4 φ", "spin": 1, "S²": 0.75, "highest_filled_level_eV": -2.57, "dipole_D": 1.82, "next_configuration_eV": 0.94, "starts_tried": 15}, {"distance_Å": 0.4, "screening": 0.0771, "electrons": "35 σ, 40 π, 20 δ, 4 φ", "spin": 1, "S²": 0.75, "highest_filled_level_eV": -2.14, "dipole_D": 2.4, "spin_in_other_methods": {"Hartree–Fock": 3}, "next_configuration_eV": 0.64, "starts_tried": 20}, {"distance_Å": 0.45, "screening": 0.062, "electrons": "36 σ, 40 π, 19 δ, 4 φ", "spin": 1, "S²": 0.77, "highest_filled_level_eV": -2.84, "dipole_D": 3.9, "spin_in_other_methods": {"Hartree–Fock": 5}, "next_configuration_eV": 0.33, "starts_tried": 23}, {"distance_Å": 0.5, "screening": 0.0504, "electrons": "36 σ, 41 π, 18 δ, 4 φ", "spin": 3, "S²": 3.77, "highest_filled_level_eV": -2.39, "dipole_D": 0.53, "next_configuration_eV": 0.82, "starts_tried": 25}, {"distance_Å": 0.6, "screening": 0.0347, "electrons": "37 σ, 42 π, 16 δ, 4 φ", "spin": 3, "S²": 3.76, "highest_filled_level_eV": -3.51, "dipole_D": -2.72, "spin_in_other_methods": {"LDA": 1, "ωB97M-V": 1, "CCSD(T)": 1}, "next_configuration_eV": 0.11, "starts_tried": 21}, {"distance_Å": 0.7, "screening": 0.0242, "electrons": "38 σ, 41 π, 16 δ, 4 φ", "spin": 1, "S²": 0.76, "highest_filled_level_eV": -2.67, "dipole_D": 0.21, "starts_tried": 14}, {"distance_Å": 0.8, "screening": 0.0169, "electrons": "38 σ, 41 π, 16 δ, 4 φ", "spin": 1, "S²": 0.76, "highest_filled_level_eV": -2.6, "dipole_D": 1.43, "starts_tried": 12}, {"distance_Å": 0.9, "screening": 0.012, "electrons": "38 σ, 41 π, 16 δ, 4 φ", "spin": 1, "S²": 0.76, "highest_filled_level_eV": -2.6, "dipole_D": 1.4, "starts_tried": 12}, {"distance_Å": 1.0, "screening": 0.00863, "electrons": "38 σ, 41 π, 16 δ, 4 φ", "spin": 1, "S²": 0.76, "highest_filled_level_eV": -2.64, "dipole_D": 0.92, "starts_tried": 12}, {"distance_Å": 1.1, "screening": 0.0063, "electrons": "38 σ, 41 π, 16 δ, 4 φ", "spin": 1, "S²": 0.76, "highest_filled_level_eV": -2.73, "dipole_D": 0.37, "starts_tried": 12}, {"distance_Å": 1.2, "screening": 0.00461, "electrons": "38 σ, 41 π, 16 δ, 4 φ", "spin": 1, "S²": 0.76, "highest_filled_level_eV": -2.83, "dipole_D": -0.1, "starts_tried": 22}, {"distance_Å": 1.3, "screening": 0.00332, "electrons": "38 σ, 41 π, 16 δ, 4 φ", "spin": 1, "S²": 0.76, "highest_filled_level_eV": -2.94, "dipole_D": -0.39, "starts_tried": 18}, {"distance_Å": 1.4, "screening": 0.00232, "electrons": "38 σ, 41 π, 16 δ, 4 φ", "spin": 1, "S²": 0.76, "highest_filled_level_eV": -3.06, "dipole_D": -0.46, "starts_tried": 18}, {"distance_Å": 1.5, "screening": 0.00156, "electrons": "38 σ, 41 π, 16 δ, 4 φ", "spin": 1, "S²": 0.76, "highest_filled_level_eV": -3.19, "dipole_D": -0.31, "starts_tried": 16}, {"distance_Å": 1.6, "screening": 0.000969, "electrons": "38 σ, 41 π, 16 δ, 4 φ", "spin": 1, "S²": 0.76, "highest_filled_level_eV": -3.35, "dipole_D": -0.01, "starts_tried": 16}, {"distance_Å": 1.8, "screening": 0.000203, "electrons": "38 σ, 41 π, 16 δ, 4 φ", "spin": 1, "S²": 0.76, "highest_filled_level_eV": -3.71, "dipole_D": 0.84, "starts_tried": 11}, {"distance_Å": 2.0, "screening": -0.000191, "electrons": "38 σ, 41 π, 16 δ, 4 φ", "spin": 1, "S²": 0.76, "highest_filled_level_eV": -4.11, "dipole_D": 1.77, "starts_tried": 17}, {"distance_Å": 2.2, "screening": -0.000361, "electrons": "38 σ, 41 π, 16 δ, 4 φ", "spin": 1, "S²": 0.76, "highest_filled_level_eV": -4.49, "dipole_D": 2.62, "starts_tried": 26}]}, "convergence_with_the_basis": [{"distance_Å": 0.45, "r²SCAN_eV": {"double_zeta": 2659.1, "triple_zeta": 2633.4, "quadruple_zeta": 2630.2}, "triple_over_quadruple_in_%": 0.1}, {"distance_Å": 0.9, "r²SCAN_eV": {"double_zeta": 258.2, "triple_zeta": 254.3, "quadruple_zeta": 253.7}, "triple_over_quadruple_in_%": 0.2}, {"distance_Å": 1.4, "r²SCAN_eV": {"double_zeta": 32.38, "triple_zeta": 31.75, "quadruple_zeta": 31.64}, "triple_over_quadruple_in_%": 0.3}, {"distance_Å": 1.8, "r²SCAN_eV": {"double_zeta": 2.279, "triple_zeta": 2.161, "quadruple_zeta": 2.119}, "triple_over_quadruple_in_%": 1.9}], "against_VASP": {"about": "How close VASP's PAW files can come. These are other runs than those above: r²SCAN without spin and with Fermi smearing of 0.3 eV, for the pair and its atoms, so that both codes treat spin and occupations alike. The values are free energies. VASP had its PBE-made files, a cubic box of 11 Å and the stated cutoff. Its error is against PySCF with all electrons, and includes those of its frozen cores, its overlapping spheres, its cutoff and its box, and that of PySCF's basis. The box's reached 3.5% in tests with Cs, at 3 eV. VASP's error is given as a percentage only where the all-electron repulsion is over 3 eV. A null is a run that didn't converge or finish, as VASP's may not where its spheres overlap far.", "values": [{"distance_Å": 1.0, "all_electrons_eV": 163.6, "VASP_eV": {"S and Bi at 400 eV": 142.7, "S and Bi_d at 400 eV": 163.0, "S_h and Bi_sv_GW at 900 eV": 145.1}, "error_in_%": {"S and Bi at 400 eV": -12.8, "S and Bi_d at 400 eV": -0.4, "S_h and Bi_sv_GW at 900 eV": -11.3}}, {"distance_Å": 1.1, "all_electrons_eV": 108.2, "VASP_eV": {"S and Bi at 400 eV": 106.6, "S and Bi_d at 400 eV": 114.2, "S_h and Bi_sv_GW at 900 eV": 102.6}, "error_in_%": {"S and Bi at 400 eV": -1.4, "S and Bi_d at 400 eV": 5.6, "S_h and Bi_sv_GW at 900 eV": -5.2}}, {"distance_Å": 1.2, "all_electrons_eV": 71.97, "VASP_eV": {"S and Bi at 400 eV": 77.66, "S and Bi_d at 400 eV": 78.13, "S_h and Bi_sv_GW at 900 eV": 70.85}, "error_in_%": {"S and Bi at 400 eV": 7.9, "S and Bi_d at 400 eV": 8.6, "S_h and Bi_sv_GW at 900 eV": -1.6}}, {"distance_Å": 1.3, "all_electrons_eV": 47.38, "VASP_eV": {"S and Bi at 400 eV": 54.32, "S and Bi_d at 400 eV": 51.03, "S_h and Bi_sv_GW at 900 eV": 47.35}, "error_in_%": {"S and Bi at 400 eV": 14.6, "S and Bi_d at 400 eV": 7.7, "S_h and Bi_sv_GW at 900 eV": -0.1}}, {"distance_Å": 1.4, "all_electrons_eV": 30.31, "VASP_eV": {"S and Bi at 400 eV": 35.78, "S and Bi_d at 400 eV": 31.64, "S_h and Bi_sv_GW at 900 eV": 30.37}, "error_in_%": {"S and Bi at 400 eV": 18.0, "S and Bi_d at 400 eV": 4.4, "S_h and Bi_sv_GW at 900 eV": 0.2}}, {"distance_Å": 1.5, "all_electrons_eV": 18.4, "VASP_eV": {"S and Bi at 400 eV": 21.87, "S and Bi_d at 400 eV": 18.54, "S_h and Bi_sv_GW at 900 eV": 18.4}, "error_in_%": {"S and Bi at 400 eV": 18.9, "S and Bi_d at 400 eV": 0.8, "S_h and Bi_sv_GW at 900 eV": 0.0}}, {"distance_Å": 1.6, "all_electrons_eV": 10.13, "VASP_eV": {"S and Bi at 400 eV": 12.06, "S and Bi_d at 400 eV": 9.917, "S_h and Bi_sv_GW at 900 eV": 10.11}, "error_in_%": {"S and Bi at 400 eV": 19.0, "S and Bi_d at 400 eV": -2.1, "S_h and Bi_sv_GW at 900 eV": -0.3}}, {"distance_Å": 1.8, "all_electrons_eV": 0.701, "VASP_eV": {"S and Bi at 400 eV": 1.198, "S and Bi_d at 400 eV": 0.543, "S_h and Bi_sv_GW at 900 eV": 0.67}}, {"distance_Å": 2.0, "all_electrons_eV": -3.296, "VASP_eV": {"S and Bi at 400 eV": -3.149, "S and Bi_d at 400 eV": -3.351, "S_h and Bi_sv_GW at 900 eV": -3.314}}, {"distance_Å": 2.2, "all_electrons_eV": -4.612, "VASP_eV": {"S and Bi at 400 eV": -4.573, "S and Bi_d at 400 eV": -4.638, "S_h and Bi_sv_GW at 900 eV": -4.625}}]}, "notes_on_the_results": {"doubts": ["At 0.5, 2.2 Å a coupled-cluster amplitude is over 0.25, so one determinant describes the pair poorly, and MP2 and CCSD(T) are less sure there."]}, "run_times": ["a free atom's levels in PySCF, in r²SCAN and then Hartree–Fock, to choose its frozen core, 2 runs (1 atoms): 3 to 11 s each on 16 vCPUs (AMD EPYC, Intel Xeon).", "all-electron runs of a free atom in PySCF: a search of its configurations in r²SCAN, and then LDA, PBE0, ωB97M-V, Hartree–Fock, MP2 and CCSD(T), 2 runs (1 atoms): 8 to 87 s each on 16 vCPUs (AMD EPYC, Intel Xeon).", "all-electron runs of the pair at each distance in PySCF: a search of its configurations in r²SCAN, and then LDA, PBE0, ωB97M-V, Hartree–Fock, MP2 and CCSD(T) (2 atoms): 3,343 s on 32 vCPUs (Intel Xeon).", "a search of the pair's configurations, in all-electron Hartree–Fock in PySCF (2 atoms): 1,098 s on 16 vCPUs (AMD EPYC).", "all-electron r²SCAN single points without spin in PySCF, of the pair and its atoms (2 atoms): 154 s on 16 vCPUs (Intel Xeon)."]}